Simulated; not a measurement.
{"formula": "Sr2MgAl3Ge4", "space_group": "P-4m2", "property": "optical response and colour of a metal", "method": {"name": "r²SCAN", "program": "dft", "known_error": "In our tests on 21 metals, its reflectance near 633 nm missed the measured one by 4 percentage points in the median, but by 19 to 28 in copper, TiN and AuAl₂, and in an earlier test by 38 in VN."}, "notes": ["The spectrum is that of independent particles, without local fields or spin–orbit coupling. The free electrons' damping isn't calculated, but taken as 0.1 eV. The transitions between bands are smeared by 0.1 eV, and their lifetimes, which would smooth peaks and dips, are left out.", "A reflectance is a flat surface's at normal incidence, and the colour is that of its mirror reflection in daylight. They and ε are means over polarisations. The film is free-standing and has that mean ε, and the sunlight is AM1.5G. The sphere is far smaller than the wavelength, and a value for a range is a mean over photon energy. The dip is the lowest clear local minimum from 390 to 750 nm, and its place is only rough.", "The lowest plasmon is taken as the first energy at which ε₁ rises through zero with an ε₂ under 2, or under 5 if that zero is sharp. The strongest peak of energy loss can lie far higher. Over 8 eV ε₁ often grazes zero, so the plasmon can be many eV wide, and another zero could have counted. Its energy hasn't been tested against measurement."], "values": {"unscreened_plasma_energy_of_free_electrons_eV": 5.36, "least_unscreened_plasma_energy_over_polarisations_eV": 1.54, "polarisation_of_plasmon_and_onset": "across c", "lowest_plasmon_eV": 13.56, "interband_onset_eV": null, "reflectance_percent": {"450 nm": 55, "550 nm": 46, "633 nm": 43, "650 nm": 43}, "permittivity_at_633_nm": {"ε1": 12, "ε2": 13}, "dip_in_reflectance": {"wavelength_nm": 650, "reflectance_percent": 43}, "interband_ε2": {"0.5 eV": 27, "0.75 eV": 12, "1 eV": 8.0, "1.25 eV": 9.2, "1.5 eV": 8.8, "2 eV": 14, "3 eV": 21, "5 eV": 5.9}, "colour_CIELAB": {"L*": 74, "a*": -1, "b*": -9, "C*": 9}, "sunlight_absorbed_by_an_opaque_piece_percent": 43, "daylight_through_a_10_nm_film_percent": 23, "width_of_hyperbolic_range_eV": 0.83, "absorption_of_a_small_sphere_in_water_um2_per_um3": {"400 to 700 nm": 11, "700 to 1350 nm": 6.6}, "mean_interband_ε2_from_800_to_2500_nm": 11}, "structure": {"cell": {"a": 4.676, "c": 10.164}, "sites": [["Sr", "2g", 0, 0.5, 0.2654], ["Mg", "1a", 0, 0, 0], ["Al", "1b", 0.5, 0.5, 0], ["Al", "2g", 0, 0.5, 0.6142], ["Ge", "1c", 0.5, 0.5, 0.5], ["Ge", "1d", 0, 0, 0.5], ["Ge", "2g", 0, 0.5, 0.8651]], "relaxed_in": "r²SCAN", "starting_structure": "a calculated one from the Alexandria database"}, "ground_state": {"method": "r²SCAN", "program": "dft", "energy_above_hull_meV_per_atom": 105, "magnetic_order": "none"}, "notes_on_the_results": {"notes": ["The free electrons' plasma energy is 5.36 eV (6.5 across c and 1.5 along c). The plasmon is given for light polarised across c, where the crystal conducts best. That polarisation's ε₁ first rises through zero at 1.83 eV, but with an ε₂ of 9.3 that is too damped to count as a plasmon. The lowest zero that is sharp, or has little loss, is the plasmon at 13.56 eV.", "Up to 8 eV, the mean ε₂ of the transitions between bands has a local peak of 25 at 2.6 eV. For light polarised across c, the ε₂ of the transitions between bands is already over 1 at 0.3 eV, the lowest energy that is looked at, so no onset is given. A clear window, in which it stays under 1 just above the plasmon, is looked for only where the plasmon lies under 5 eV.", "At 633 nm, by axis, ε is 2.7 + 10i across c and 30 + 20i along c. Depending on the polarisation, it reflects 38% across c and 53% along c, a contrast of 14 points by the unrounded values.", "Between 0.5 and 5 eV, a small sphere of it in water absorbs with its most prominent peak at 1.72 eV, where its cross-section for each volume is 14 μm² per μm³ and ε is −2.6 + 9.0i for the polarisation that absorbs most. By 5 eV that cross-section has risen further, to 70. The sphere's plasmon needs ε₁ near −3.5 and a small ε₂.", "From 0.59 eV to 1.42 eV the crystal is hyperbolic: ε₁ is negative for one polarisation and positive for another, and in both larger in size than ε₂. The loss matters least at 1.00 eV, where ε is −35 + 13i across c and 17 + 6.7i along c. Its lower end is set by the positive ε₁, and just beyond it ε is 11 + 11i along c. Its upper end is set by the negative ε₁, and just beyond it ε is −11 + 11i across c."]}, "run_times": {"this_property": ["r²SCAN single point with independent-particle optics (10 atoms, 294 k-points, 147-point k-mesh for the optics, 123 bands, k·p interpolation between the k-points): 92 s on 4 vCPUs (AMD EPYC)."]}}